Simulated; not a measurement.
{"material": "TaC on 6H-SiC(0001)", "family": "contacts to silicon carbide", "design": {"semiconductor": "6H-SiC", "face": "(0001)", "contact": "TaC"}, "name": "TaC on 6H-SiC(0001)", "semiconductor": "6H-SiC", "semiconductor_face": "(0001)", "contact": "TaC", "contact_structure": "rock salt", "contact_space_group": "Fm-3m", "spin": "none, so any magnetic order is left out", "terminating_element": null, "segregated_element": null, "method": "Periodic cells of alternating semiconductor and contact, each with two interfaces and its own orientation of the contact, which takes the strain. The learned potential PET-MAD chose each cell's endings and arrangement. Our DFT code then relaxed all but the semiconductor's middle in r²SCAN (PAW, 480 eV). A barrier joins r²SCAN's Fermi level to the bulk's HSE06 band edges through the electrostatic potential in that middle, with spin–orbit coupling in the valence edge. It is the named face's, and the interface energy is the mean of that face's and the opposite one's. The interface energy is against the bulk semiconductor and the strained contact, whose strain energy is the learned potential's, at the chemical potentials given, and against the pure element for any added atoms. A relaxation has settled once its forces are under 0.12 eV/Å and the next step promises under 0.03 eV, or once they are under 0.35 eV/Å and two steps have gained under 0.03 eV.", "check_against_measurements": {"summary": "This method failed its comparison with measurements on such contacts. Against 8 published barriers of cleanly laid or reacted contacts on bare 6H-SiC, it was 0.39 eV off (root mean square), and 0.18 eV too high on average. Seven more, on oxygen-covered 3C-SiC, were 0.71 eV too low. Over all 15, the difference between two contacts was 0.51 eV off, which is worse than the 0.41 eV of predicting none, and had the right sign in only 12 of 23 pairs that differ by 0.2 eV or more. Most compounds, and interface energies, are unchecked. The calculated gaps are 0.11 to 0.14 eV under the measured ones in Hara's thesis (Kyoto University). So these values are this method's, and aren't known to be a real contact's.", "properties": {}}, "notes": ["with one cell, the barrier is that of the arrangement found, and another search could give a different one", "on this polar face the barrier is rough, as the potential's slope in the semiconductor's middle is followed in a straight line to the face", "every interface is clean and at 0 K; the search lets the outer 3 to 4 Å of each crystal mix, which for a reactive metal can take up most or all of the contact, as that may be only 11 Å thick", "the search is short and can miss the lowest arrangement, and the barriers have no image lowering or band bending", "the k-mesh is shifted to leave out the zone's centre, so states at a band's very edge aren't sampled; a negative barrier means that the Fermi level lies in the band, and its size is rough", "VASP supplied the band edges' small steps from the k-mesh to the true extrema, and the spin–orbit shift", "the search could add or remove outer atoms, so the element that meets the contact needn't be the one that usually ends this face"], "caution": "Some of these results are doubtful; see the notes after them.", "electron_barrier_eV": 0.03, "hole_barrier_eV": 2.88, "hse06_band_gap_eV": 2.91, "interface_energy_J_per_m2": 1.89, "values_are": "means over the cells", "cells_without_a_result": 0, "barrier_standard_error_eV": 0.27, "barrier_standard_error_is": "from the 0.27 eV by which such a contact's cells usually scatter", "chemical_potentials_against_the_elements_eV": {"Si": -0.36, "C": -0.36, "Ta": -1.13}, "cells": [{"contact_face": "(111)", "contact_strains_percent": [-2.5, -2.5], "area_angstrom2": 24.6, "formula": "C42Si30Ta18", "electron_barrier_eV": 0.03, "hole_barrier_eV": 2.88, "interface_energy_J_per_m2": 1.89, "rough_electron_barrier_at_the_opposite_face_eV": 0.15, "k_mesh": [6, 6, 1], "largest_force_eV_per_angstrom": 0.106, "relaxation_settled": true, "thickest_mixed_layer_angstrom": 0.0, "contact_atoms": 33, "contact_atoms_over_3.6_angstrom_from_the_semiconductors": 24, "structure_from_the_learned_potential": {"lattice_angstrom": [[0.0, 5.329, 0.0], [-4.615, -2.664, 0.0], [-0.005, -0.0, 39.724]], "species": ["Ta", "Ta", "Ta", "C", "C", "C", "Ta", "Ta", "Ta", "Si", "Si", "Si", "C", "C", "C", "Si", "Si", "Si", "C", "C", "C", "Si", "Si", "Si", "C", "C", "C", "Si", "Si", "Si", "C", "C", "C", "Si", "Si", "Si", "C", "C", "C", "Si", "Si", "Si", "C", "C", "C", "Si", "Si", "Si", "C", "C", "C", "Si", "Si", "Si", "C", "C", "C", "Si", "Si", "Si", "C", "C", "C", "Si", "Si", "Si", "Ta", "Ta", "Ta", "C", "C", "C", "Ta", "Ta", "Ta", "C", "C", "C", "Ta", "Ta", "Ta", "C", "C", "C", "Ta", "Ta", "Ta", "C", "C", "C"], "cartesian_positions_angstrom": [[-3.07, 3.552, -16.756], [-1.531, 0.888, -16.756], [-4.608, 0.888, -16.756], [-4.61, 2.664, -15.44], [-3.072, -0.0, -15.44], [-1.533, 2.664, -15.44], [-4.612, -0.888, -14.19], [-1.535, -0.888, -14.19], [-3.074, 1.777, -14.19], [-4.614, 0.89, -12.258], [-3.075, 3.554, -12.258], [-1.537, 0.89, -12.258], [-1.539, 0.887, -10.389], [-4.616, 0.886, -10.389], [-3.077, 3.551, -10.389], [-1.539, -0.889, -9.752], [-4.615, -0.89, -9.752], [-3.078, 1.774, -9.752], [-1.54, -0.889, -7.877], [-4.617, -0.89, -7.877], [-3.078, 1.775, -7.877], [-4.616, -2.666, -7.232], [-1.54, 2.664, -7.231], [-3.079, -0.001, -7.231], [-3.078, -0.0, -5.348], [-0.002, -0.001, -5.348], [-1.539, 2.663, -5.347], [-0.001, 1.775, -4.716], [-1.54, 4.44, -4.716], [-3.078, 1.776, -4.716], [0.0, 1.776, -2.831], [-1.538, 4.441, -2.831], [-3.077, 1.776, -2.831], [-1.538, 0.888, -2.204], [-3.077, -1.776, -2.204], [0.0, 3.553, -2.204], [-1.538, 0.888, -0.317], [-3.077, -1.776, -0.317], [0.0, 3.553, -0.317], [-3.077, 0.0, 0.314], [0.0, 0.0, 0.314], [-1.538, 2.664, 0.314], [-3.077, 0.0, 2.206], [0.0, 0.0, 2.206], [-1.538, 2.664, 2.206], [-1.538, 0.888, 2.831], [-3.077, -1.776, 2.831], [0.0, 3.553, 2.831], [-1.539, 0.889, 4.73], [-3.077, -1.775, 4.73], [-0.0, 3.554, 4.73], [-0.0, 1.777, 5.34], [-1.539, 4.442, 5.34], [-3.077, 1.778, 5.339], [-3.077, 1.778, 7.25], [-1.538, 4.443, 7.25], [-4.615, -0.886, 7.25], [-1.539, 2.667, 7.855], [-3.076, 0.002, 7.855], [-4.615, 2.667, 7.855], [-3.078, -0.001, 9.775], [-1.54, 2.665, 9.775], [-4.616, 2.665, 9.776], [-1.539, 4.441, 10.369], [-4.617, -0.888, 10.37], [-3.078, 1.776, 10.369], [-1.543, 2.666, 12.446], [-3.082, 0.002, 12.446], [-0.005, 5.331, 12.446], [-1.541, 4.44, 13.727], [-4.618, -0.889, 13.727], [-3.079, 1.776, 13.727], [-4.614, 0.887, 15.011], [-3.076, 3.551, 15.012], [-1.538, 0.887, 15.012], [-1.538, 2.664, 16.34], [-3.076, -0.001, 16.34], [-4.615, 2.664, 16.34], [-4.615, -0.889, 17.688], [-1.538, 4.44, 17.688], [-3.077, 1.776, 17.688], [-3.077, 3.552, 18.993], [-4.615, 0.887, 18.993], [-1.539, 0.887, 18.993], [-1.538, 2.662, 20.301], [-3.077, -0.002, 20.301], [-4.615, 2.662, 20.301], [-4.614, -0.889, 21.646], [-1.538, 4.44, 21.646], [-3.076, 1.775, 21.646]]}, "structure_relaxed_in_r2scan": {"lattice_angstrom": [[0.0, 5.329, 0.0], [-4.615, -2.664, 0.0], [0.013, -0.008, 39.76]], "species": ["Ta", "Ta", "Ta", "C", "C", "C", "Ta", "Ta", "Ta", "Si", "Si", "Si", "C", "C", "C", "Si", "Si", "Si", "C", "C", "C", "Si", "Si", "Si", "C", "C", "C", "Si", "Si", "Si", "C", "C", "C", "Si", "Si", "Si", "C", "C", "C", "Si", "Si", "Si", "C", "C", "C", "Si", "Si", "Si", "C", "C", "C", "Si", "Si", "Si", "C", "C", "C", "Si", "Si", "Si", "C", "C", "C", "Si", "Si", "Si", "Ta", "Ta", "Ta", "C", "C", "C", "Ta", "Ta", "Ta", "C", "C", "C", "Ta", "Ta", "Ta", "C", "C", "C", "Ta", "Ta", "Ta", "C", "C", "C"], "cartesian_positions_angstrom": [[-3.075, 3.551, -16.76], [-1.536, 0.888, -16.76], [-4.614, 0.887, -16.76], [-4.617, 2.666, -15.416], [-3.079, 0.001, -15.416], [-1.54, 2.666, -15.416], [-4.617, -0.887, -14.149], [-1.54, -0.887, -14.149], [-3.079, 1.778, -14.149], [-4.613, 0.887, -12.255], [-3.074, 3.551, -12.255], [-1.536, 0.887, -12.255], [-1.538, 0.888, -10.374], [-4.614, 0.888, -10.374], [-3.076, 3.552, -10.374], [-1.538, -0.888, -9.76], [-4.614, -0.888, -9.76], [-3.076, 1.776, -9.76], [-1.538, -0.889, -7.87], [-4.615, -0.888, -7.87], [-3.076, 1.776, -7.87], [-4.615, -2.665, -7.238], [-1.538, 2.664, -7.238], [-3.076, -0.0, -7.238], [-3.077, -0.0, -5.344], [-0.0, -0.0, -5.344], [-1.538, 2.664, -5.344], [-0.0, 1.776, -4.72], [-1.538, 4.441, -4.72], [-3.077, 1.776, -4.72], [0.0, 1.776, -2.831], [-1.538, 4.441, -2.831], [-3.077, 1.776, -2.831], [-1.538, 0.888, -2.204], [-3.077, -1.776, -2.204], [0.0, 3.553, -2.204], [-1.538, 0.888, -0.317], [-3.077, -1.776, -0.317], [0.0, 3.553, -0.317], [-3.077, 0.0, 0.314], [0.0, 0.0, 0.314], [-1.538, 2.664, 0.314], [-3.077, 0.0, 2.206], [0.0, 0.0, 2.206], [-1.538, 2.664, 2.206], [-1.538, 0.888, 2.831], [-3.077, -1.776, 2.831], [0.0, 3.553, 2.831], [-1.539, 0.889, 4.719], [-3.077, -1.776, 4.718], [-0.001, 3.553, 4.719], [-0.001, 1.777, 5.345], [-1.539, 4.441, 5.345], [-3.078, 1.777, 5.345], [-3.078, 1.777, 7.234], [-1.539, 4.442, 7.234], [-4.616, -0.888, 7.234], [-1.54, 2.665, 7.863], [-3.078, 0.001, 7.863], [-4.616, 2.665, 7.862], [-3.079, 0.001, 9.75], [-1.542, 2.666, 9.75], [-4.617, 2.666, 9.75], [-1.541, 4.442, 10.396], [-4.618, -0.886, 10.396], [-3.08, 1.777, 10.396], [-1.537, 2.663, 12.515], [-3.075, -0.001, 12.515], [0.002, 5.328, 12.515], [-1.532, 4.436, 13.802], [-4.608, -0.892, 13.802], [-3.07, 1.772, 13.802], [-4.606, 0.883, 15.158], [-3.068, 3.547, 15.158], [-1.53, 0.883, 15.158], [-1.53, 2.659, 16.437], [-3.068, -0.005, 16.437], [-4.606, 2.659, 16.437], [-4.606, -0.893, 17.753], [-1.53, 4.436, 17.753], [-3.068, 1.771, 17.753], [-3.065, 3.545, 19.079], [-4.604, 0.881, 19.079], [-1.526, 0.881, 19.079], [-1.525, 2.656, 20.409], [-3.063, -0.008, 20.408], [-4.602, 2.656, 20.409], [-4.604, -0.895, 21.71], [-1.528, 4.434, 21.71], [-3.066, 1.769, 21.71]]}}], "notes_on_the_results": {"notes": ["the chemical potentials given are in the middle of the range that the two crystals allow; the search could add or remove atoms at those, as if from a reservoir, and the interface energy includes what that gained; had the two crystals been their only source, with pure elements left over, the same cells would give about 2.6 J/m², or less if those elements reacted in turn", "at electron barriers under 0.04 eV the Fermi level is inside r²SCAN's own conduction band, whose electrons may hold the barrier up"]}, "run_times": ["structure search with the learned potential PET-MAD, 2 runs (90 to 195 atoms): 468 to 894 s each on 16 vCPUs (AMD EPYC).", "r²SCAN relaxation in our DFT code (90 atoms): 131 s on 16 vCPUs (AMD EPYC).", "r²SCAN single point in our DFT code (90 atoms): 130 s on 16 vCPUs (AMD EPYC)."]}